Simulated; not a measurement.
{"material": "P6₃/mmc Zr(10-10) on P4/mmm MnIr(101)", "family": "joints between two conductors", "design": {"substrate": "MnIr", "film": "Zr", "fit": 1}, "method": "One abrupt interface between two stoichiometric slabs in vacuum, at 0 K, with the film strained to the substrate. Indices are on the axes of each space group's standard setting. Each crystal was relaxed beforehand in r²SCAN+rVV10 in VASP. The learned potential PET-MAD ranked its faces and endings, and with D3 chose the arrangement, and but for magnetic metals and some other magnets set the film's thinning and inner displacements and each slab's far face, which DFT holds as they are. r²SCAN+rVV10 in our DFT code (PAW, 480 eV, dipole correction) relaxed up to 6 Å on each side of the interface, and the same atoms of each slab alone, for up to three pairs of endings. The values are those of the pair with the highest work of separation less the cost of its two cuts, which is the potential's less what the bare slabs gain in DFT.", "check_against_measurements": {"summary": "The works were compared with published values for 30 pairs. The 6 pairs of solid elements, whose values rest on estimated surface energies, were 0.27 J/m² off (root mean square), but the 24 of a metal on a carbide, nitride or boride, mostly measured as liquid drops and then raised by 28% (the median by which the solid metals' calculated surface energies exceed their liquids' measured surface tensions), were 1.3 J/m² too high on average, and their differences hardly beat predicting none (1.15 against 1.26 J/m²). The work functions of 41 faces, nearly all of elements, were 0.31 eV off, and 0.11 eV too low on average. Works between other compounds, and the distance, are unchecked. About a fifth of the library was added after this comparison: most of its magnets, ordered alloys and semimetals, every crystal of over 24 atoms, and those with Pr, Nd or a noble gas.", "properties": {"work of separation": {"bar": "missed, with an error in a change of 1.18 J/m², against a bar of 0.45 and 1.44 for predicting no change", "least_change_taken_as_resolved": "1.45 J/m²"}, "contact potential": {"bar": "missed, with an error in a change of 0.41 eV, against a bar of 0.30 and 0.82 for predicting no change", "least_change_taken_as_resolved": "0.45 eV"}}}, "warnings": ["r²SCAN often makes a magnetic metal's moments too large, as it may MnIr's.", "Nothing tests how far the two crystals would react in time, or whether this interface could be grown. Other faces, endings or oxygen contents can give very different values."], "caution": "Some of these results are doubtful; see the notes after them.", "substrate": {"formula": "MnIr", "space_group": "P4/mmm", "lattice_lengths_A": [2.728, 2.728, 3.598], "face": "(101)", "cells_in_the_ending": 1, "outer_planes_before_relaxing": "Mn₂Ir₂, Mn₂Ir₂ at 2.2 Å", "on_the_relaxed_bare_face": "each element's outermost atom lies at a depth of 0.0 Å for Mn and 0.1 Å for Ir", "bare_work_function_eV": 5.0}, "film": {"formula": "Zr", "space_group": "P6_3/mmc", "lattice_lengths_A": [3.236, 3.236, 5.14], "face": "(10-10)", "cells_in_the_ending": 1, "outer_planes_before_relaxing": "Zr, Zr at 0.9 Å, Zr at 2.8 Å", "note": "The lattice lengths are the unstrained crystal's, and the bare levels the strained film's.", "bare_work_function_eV": 3.83}, "fit": "3 cells of Zr(10-10) on 2 of MnIr(101), with [0001] along [1-1-1], in 49.3 Å² and 78 atoms; the film is strained by +3.2% and −4.3% in the plane and +0.8% along its normal", "values": {"work_of_separation_J_per_m2": 4.54, "shortest_distance_across_A": 2.52, "contact_potential_eV": -1.17}, "standard_errors": {}, "definitions": {"work_of_separation_J_per_m2": "The energy to part the interface into two relaxed slabs, with the film still strained.", "shortest_distance_across_A": "The shortest distance between an atom of the substrate and one of the film.", "contact_potential_eV": "The film's work function less the substrate's, on the bare faces that join."}, "search": ["the learned potential PET-MAD, with D3's dispersion, relaxed 32 placings, and has a work of separation of 4.54 J/m² for this one", "MnIr ends, before relaxing and in one cell of its face, in Mn₂Ir₂, Mn₂Ir₂ at 2.2 Å", "Zr ends, before relaxing and in one cell of its face, in Zr, Zr at 0.9 Å, Zr at 2.8 Å", "MnIr's (101) is (111) on the fcc-like axes that are often used for it", "the potential has no spin, and was given V in place of Mn", "in the search, magnetic MnIr kept its bulk's structure throughout"], "other_endings": [], "bonding": "shortest distance across 2.52 Å (Zr–Mn, the film's atom first); contacts within 1.17 times their covalent radii and 0.7 Å of both atoms' shortest: Zr–Mn 12.2 per nm² at 2.52–3.22 Å, Zr–Ir 20.3 per nm² at 2.61–3.14 Å", "magnetism": ["bulk MnIr is antiferromagnetic, with 3.4 µB on Mn, which came lowest from 6 collinear starts in VASP's r²SCAN before it was relaxed, by 252 meV for each magnetic atom; longer and non-collinear orders weren't tried, and the real crystal's may differ", "in our DFT code's spheres, which differ from VASP's, its magnetic atoms nearest the interface have 3.2 to 3.6 µB on Mn, against 3.8 µB on Mn at the bare face; inside the slab they have 3.3 µB on Mn", "MnIr's cells are counted as magnetic ones, and its slab's moments needn't cancel", "with spins started as in the bulk, the joined cell has 1.5 µB, and its parts 0.0"], "moments_of_the_structures_atoms_bohr_magnetons": [3.8, 0.0, -3.8, -0.0, 3.44, -0.0, -3.44, 0.01, 3.33, -0.01, -3.34, -0.01, 3.4, 0.0, -3.39, -0.01, 3.49, -0.03, -3.54, -0.03, 3.53, -0.05, -3.65, -0.02, 3.8, -0.01, -3.81, -0.0, 3.44, 0.0, -3.43, -0.0, 3.34, 0.01, -3.33, 0.0, 3.38, -0.0, -3.4, 0.01, 3.44, -0.04, -3.59, -0.05, 3.49, 0.02, -3.23, -0.03, 0.34, 0.04, 0.06, 0.02, 0.02, -0.01, 0.0, -0.04, -0.03, 0.07, 0.35, 0.03, 0.07, 0.03, 0.03, 0.01, -0.05, 0.01, -0.05, -0.08, 0.33, 0.03, 0.06, 0.02, 0.0, 0.01, 0.01, 0.02, -0.14, -0.06], "structure": {"cell_A": [[5.276, 0.0, 0.0], [-0.368, 9.341, 0.0], [0.0, 0.0, 38.4]], "symbols": "Mn Ir Mn Ir Mn Ir Mn Ir Mn Ir Mn Ir Mn Ir Mn Ir Mn Ir Mn Ir Mn Ir Mn Ir Mn Ir Mn Ir Mn Ir Mn Ir Mn Ir Mn Ir Mn Ir Mn Ir Mn Ir Mn Ir Mn Ir Mn Ir Zr Zr Zr Zr Zr Zr Zr Zr Zr Zr Zr Zr Zr Zr Zr Zr Zr Zr Zr Zr Zr Zr Zr Zr Zr Zr Zr Zr Zr Zr", "substrate_atoms": 48, "positions_from_the_learned_potential_A": [[4.54, 2.74, 6.76], [3.31, 0.41, 6.76], [0.68, 0.41, 6.76], [1.9, 2.74, 6.76], [2.09, 1.26, 8.94], [3.31, 3.6, 8.94], [0.68, 3.6, 8.94], [4.72, 1.26, 8.94], [2.09, 4.45, 11.11], [0.86, 2.11, 11.11], [3.5, 2.11, 11.11], [4.72, 4.45, 11.11], [4.91, 2.97, 13.28], [3.68, 0.63, 13.28], [1.04, 0.63, 13.28], [2.27, 2.97, 13.28], [2.45, 1.48, 15.46], [3.68, 3.82, 15.46], [1.04, 3.82, 15.46], [5.09, 1.48, 15.46], [0.0, 0.0, 17.63], [1.23, 2.34, 17.63], [3.86, 2.34, 17.63], [-0.18, 4.67, 17.63], [1.72, 7.41, 6.76], [0.49, 5.08, 6.76], [3.13, 5.08, 6.76], [4.36, 7.41, 6.76], [4.54, 5.93, 8.94], [0.49, 8.27, 8.94], [3.13, 8.27, 8.94], [1.9, 5.93, 8.94], [4.54, 9.12, 11.11], [3.31, 6.78, 11.11], [0.68, 6.78, 11.11], [1.9, 9.12, 11.11], [2.09, 7.64, 13.28], [0.86, 5.3, 13.28], [3.5, 5.3, 13.28], [4.72, 7.64, 13.28], [4.91, 6.15, 15.46], [0.86, 8.49, 15.46], [3.5, 8.49, 15.46], [2.27, 6.15, 15.46], [2.45, 4.67, 17.63], [3.68, 7.01, 17.63], [1.04, 7.01, 17.63], [2.64, 0.0, 17.63], [2.34, 8.1, 31.64], [-0.23, 6.54, 30.66], [2.41, 6.54, 28.95], [-0.17, 4.99, 27.94], [2.35, 8.11, 26.15], [-0.23, 6.55, 25.13], [2.38, 6.55, 23.17], [-0.17, 4.97, 22.5], [2.95, 8.21, 20.09], [0.34, 6.57, 20.02], [2.59, 1.87, 31.64], [0.02, 0.31, 30.66], [2.65, 0.32, 28.95], [-0.29, 8.1, 27.94], [2.59, 1.88, 26.15], [0.02, 0.32, 25.13], [2.62, 0.3, 23.14], [4.92, 8.09, 22.49], [3.15, 1.95, 20.32], [0.73, 0.43, 20.04], [2.47, 4.99, 31.64], [-0.11, 3.42, 30.66], [2.53, 3.43, 28.95], [-0.05, 1.88, 27.94], [2.47, 4.99, 26.15], [-0.11, 3.43, 25.13], [2.52, 3.43, 23.2], [-0.04, 1.87, 22.52], [3.07, 5.1, 20.31], [0.51, 3.5, 19.93]], "relaxed_positions_A": [[4.54, 2.74, 6.76], [3.31, 0.41, 6.76], [0.68, 0.41, 6.76], [1.9, 2.74, 6.76], [2.09, 1.26, 8.94], [3.31, 3.6, 8.94], [0.68, 3.6, 8.94], [4.72, 1.26, 8.94], [2.09, 4.45, 11.11], [0.86, 2.11, 11.11], [3.5, 2.11, 11.11], [4.72, 4.45, 11.11], [4.91, 2.97, 13.29], [3.68, 0.63, 13.29], [1.04, 0.65, 13.26], [2.27, 2.97, 13.29], [2.45, 1.46, 15.5], [3.67, 3.82, 15.47], [1.01, 3.82, 15.51], [5.1, 1.48, 15.45], [-0.08, -0.08, 17.57], [1.23, 2.28, 17.75], [3.88, 2.31, 17.58], [-0.26, 4.72, 17.77], [1.72, 7.41, 6.76], [0.49, 5.08, 6.76], [3.13, 5.08, 6.76], [4.36, 7.41, 6.76], [4.54, 5.93, 8.94], [0.49, 8.27, 8.94], [3.13, 8.27, 8.94], [1.9, 5.93, 8.94], [4.54, 9.12, 11.11], [3.31, 6.78, 11.11], [0.68, 6.78, 11.11], [1.9, 9.12, 11.11], [2.1, 7.64, 13.27], [0.87, 5.3, 13.27], [3.51, 5.29, 13.26], [4.73, 7.64, 13.28], [4.88, 6.15, 15.47], [0.86, 8.51, 15.41], [3.46, 8.47, 15.52], [2.29, 6.14, 15.42], [2.41, 4.69, 17.65], [3.62, 6.96, 18.0], [1.02, 7.0, 17.35], [2.55, -0.05, 17.91], [2.54, 8.39, 31.69], [-0.03, 6.83, 30.72], [2.61, 6.84, 29.0], [0.03, 5.28, 28.0], [2.55, 8.4, 26.2], [-0.03, 6.84, 25.19], [2.62, 6.84, 23.25], [0.1, 5.3, 22.54], [3.3, 8.46, 20.29], [0.77, 6.84, 19.86], [2.79, 2.16, 31.69], [0.22, 0.6, 30.72], [2.85, 0.61, 29.0], [-0.09, 8.39, 28.0], [2.79, 2.17, 26.2], [0.22, 0.61, 25.19], [2.87, 0.62, 23.24], [5.24, 8.35, 22.52], [3.39, 2.21, 20.36], [1.01, 0.67, 20.0], [2.67, 5.28, 31.69], [0.09, 3.71, 30.72], [2.73, 3.72, 29.0], [0.15, 2.17, 28.0], [2.67, 5.28, 26.2], [0.09, 3.72, 25.19], [2.75, 3.73, 23.28], [0.19, 2.17, 22.52], [3.43, 5.33, 20.34], [0.83, 3.74, 19.93]], "largest_force_eV_per_A": 0.137}, "notes_on_the_results": {"warnings": ["Relaxation hadn't settled in the joined cell (0.14 eV/Å)."]}, "run_times": ["structure search with the learned potential PET-MAD and D3 (78 atoms): 117 s on 16 vCPUs (AMD EPYC).", "r²SCAN+rVV10 relaxation of a slab in our DFT code, 5 runs (30 to 78 atoms): 49 to 5,515 s each on 16 vCPUs (Intel Xeon).", "r²SCAN+rVV10 single point of a slab in our DFT code (78 atoms): 701 s on 60 vCPUs (AMD EPYC).", "r²SCAN+rVV10 single point of a slab in our DFT code, 2 runs (30 to 48 atoms): 39 to 94 s each on 16 vCPUs (Intel Xeon)."]}